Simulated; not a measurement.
{"formula": "TiTa3Mn2", "space_group": "P4/mmm", "property": "plasma frequency and Fermi velocity", "method": {"name": "r²SCAN", "program": "The DFT code and BoltzTraP2 26.3.1", "known_error": "In our tests on 28 metals, its plasma frequencies missed the measured ones by 13% in the median and were mostly too high, most of all in the magnets Fe and FeSn, at 1.7 and 2.6 times the measured."}, "notes": ["BoltzTraP2 interpolated the bands from 216 irreducible k-points. The sums over the Fermi surface are at 300 K, without spin–orbit coupling. The plasma frequency is Drude's, unscreened. All electrons are taken to have one mean free path λ, which isn't calculated. Correlations that make electrons heavier are left out."], "values": {"plasma_frequency_eV": 4.74, "rms_fermi_velocity_1e5_m_per_s": 4.75, "resistivity_times_mean_free_path_1e-16_ohm_m2": 10.6, "lowest_plasma_frequency_eV": 3.29, "highest_plasma_frequency_eV": 5.31, "resistivity_times_mean_free_path_along_best_axis_1e-16_ohm_m2": 8.41, "resistivity_times_mean_free_path_along_worst_axis_1e-16_ohm_m2": 22.6}, "structure": {"cell": {"a": 3.061, "c": 9.726}, "sites": [["Ti", "1a", 0, 0, 0], ["Ta", "1d", 0.5, 0.5, 0.5], ["Ta", "2h", 0.5, 0.5, 0.1894], ["Mn", "2g", 0, 0, 0.3436]], "relaxed_in": "r²SCAN", "starting_structure": "a calculated one from the Alexandria database"}, "ground_state": {"method": "r²SCAN", "program": "dft", "energy_above_hull_meV_per_atom": 39, "magnetic_order": "none"}, "notes_on_the_results": {"notes": ["The plasma frequency is 5.31 eV in the ab plane and 3.29 along c, with a root mean square of 4.74. On their own k-mesh, these sums have 0.58 states per eV and atom at the Fermi level.", "The resistivity times λ is 8.41 × 10⁻¹⁶ Ω m² in the ab plane and 22.6 along c, with a harmonic mean of 10.6."]}, "run_times": {"this_property": ["r²SCAN single point with band energies, 3 runs (6 atoms, 486 k-points): from 13 s (bands at 90 k-points) to 22 s (bands at 320 k-points) on 4 vCPUs (AMD EPYC), summing to 50 s.", "BoltzTraP2, band interpolation and Boltzmann transport, 2 runs (6 atoms, 4 bands): 5 s (90 irreducible k-points) and 5 s (216 irreducible k-points) on 4 vCPUs (AMD EPYC).", "Together these used 4.0 vCPU-minutes."]}}